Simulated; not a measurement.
{"material": "amorphous Al₀.₈Ti₀.₂O₁.₆ on 4H-SiC", "family": "amorphous insulators on GaN and silicon carbide", "design": {"channel": "4H-SiC", "host": "Al", "guest": "Ti", "share": 0.2, "nitrogen": 0}, "what": "one cell of amorphous Al₀.₈Ti₀.₂O₁.₆", "formula": "Al36Ti9O72", "method": "Quenched from the melt with the learned potential PET-MAD, which also gave the vibrations, and relaxed with its cell in r²SCAN (our DFT code). The gap with vibrations is from one snapshot, so its difference from the gap at rest is noisy. A gap is at Γ. It passes over one filled level for every 20 anions, and up to as many empty ones that are spread over fewer than ten atoms. Our DFT code is version 0.2.0, and VASP is version 6.6.1, in our patched build r10. PET-MAD gives forces in two ways, as the gradient of its energy and by a quicker direct prediction, which needn't agree with it. This cell was quenched with the gradient, and the glasses in the method's own check against measurements with the direct forces. The optical permittivity is from r²SCAN in VASP.", "check_against_measurements": {"summary": "Barriers for holes were compared with 18 photoemission values from three groups, mostly of simple oxides on GaN. A change of insulator within one group's values was 0.63 eV off, against 1.03 eV for predicting no change, but among the metal oxides alone it was hardly better than predicting no change. Barriers for electrons failed the same check (1.6 eV off, no better than no change), and oxynitrides, the interface's own dipole and the other properties are unchecked.", "properties": {"barrier for holes": {"bar": "missed, with an error in a change of 0.63 eV, where 0.5 was allowed and predicting no change gives 1.03", "least_change_taken_as_resolved": "0.65 eV"}}, "failed": {"barrier for electrons": "an error in a change of 1.63 eV, against a bar of 0.50 and 1.60 for predicting no change"}}, "known_limit": "Against 12 measured cases on GaN and SiC, ten of this method's conduction edges were within about 0.8 eV, as often high as low. MgO's was about 3 eV too low, and that of an oxide of Al and Ti 1.5 eV too high. So a change in the barrier for electrons between insulators was no better than predicting none.", "caveats": ["By our own rule, a cell is partly crystallised if its cations' strongest Bragg peak is over half a perfect crystal's. Glassy ones have 0.15 to 0.4 of it, and some lie between.", "The hybrid's gaps of these glasses can miss those of real films by about 2 eV either way. Silica's is 9.9 eV against a measured 8.9 (Afanas'ev and Stesmans, 2000), and MgO's barriers on GaN are 2.3 eV for holes and 0.1 for electrons, against a measured 1.2 and 2.8 (Supardan and colleagues, 2019)."], "quench_ps": 14.4, "partly_crystallised": false, "density_g_cm3": 3.213, "optical_permittivity_zz": 3.188, "gap_ev": {"r2scan": 3.736, "hse06": 5.031, "dielectric_dependent_pbe0": 6.479, "dielectric_dependent_pbe0_with_vibrations": 6.565}, "cations": {"Al": {"anions_around": 4.583, "median_bond_angstrom": 1.809}, "Ti": {"anions_around": 5.333, "median_bond_angstrom": 1.937}}, "largest_force_left_ev_angstrom": 0.042, "structure_from_learned_potential": {"lattice_angstrom": [[10.959, 0.0, 0.0], [0.0, 10.959, 0.0], [0.0, 0.0, 10.959]], "sites_fractional": [["O", 0.4067, 0.4579, 0.8768], ["O", 0.524, 0.9194, 0.0136], ["O", 0.6772, 0.8039, 0.393], ["O", 0.1782, 0.0319, 0.3892], ["O", 0.6876, 0.5664, 0.2722], ["O", 0.031, 0.4239, 0.471], ["O", 0.1685, 0.9916, 0.9474], ["Al", 0.1566, 0.4345, 0.5675], ["O", 0.544, 0.3209, 0.5143], ["O", 0.1054, 0.3725, 0.7124], ["O", 0.9463, 0.4253, 0.8909], ["O", 0.5599, 0.4707, 0.7151], ["O", 0.9638, 0.6481, 0.8091], ["O", 0.0366, 0.8006, 0.5293], ["Al", 0.3971, 0.2601, 0.5368], ["O", 0.2715, 0.2799, 0.163], ["Al", 0.3248, 0.6148, 0.9249], ["Al", 0.8782, 0.4659, 0.4529], ["O", 0.9049, 0.4633, 0.2892], ["Ti", 0.6686, 0.3053, 0.068], ["O", 0.8149, 0.1981, 0.2953], ["Al", 0.4361, 0.294, 0.2126], ["Ti", 0.2103, 0.1958, 0.3687], ["Al", 0.4964, 0.871, 0.1968], ["Al", 0.8227, 0.367, 0.8038], ["O", 0.6573, 0.126, 0.0177], ["Al", 0.3136, 0.9127, 0.9823], ["O", 0.8251, 0.3335, 0.0869], ["O", 0.6254, 0.5768, 0.5123], ["Al", 0.2139, 0.1679, 0.044], ["Al", 0.8143, 0.6273, 0.7609], ["Al", 0.4981, 0.0971, 0.991], ["O", 0.8512, 0.7781, 0.2284], ["O", 0.9947, 0.8161, 0.9879], ["Ti", 0.2206, 0.9059, 0.259], ["Ti", 0.5885, 0.5068, 0.8915], ["Al", 0.0528, 0.4071, 0.3032], ["O", 0.8026, 0.4813, 0.6879], ["O", 0.6378, 0.08, 0.4309], ["O", 0.5208, 0.7131, 0.2061], ["Al", 0.116, 0.987, 0.7939], ["O", 0.7842, 0.7445, 0.6549], ["Al", 0.9476, 0.1374, 0.2173], ["O", 0.8392, 0.2291, 0.7333], ["O", 0.06, 0.2427, 0.3063], ["Al", 0.3999, 0.2958, 0.8913], ["O", 0.2185, 0.2662, 0.5185], ["O", 0.5907, 0.4673, 0.0633], ["O", 0.7396, 0.8331, 0.0018], ["Al", 0.1516, 0.7407, 0.6275], ["Al", 0.2317, 0.442, 0.1523], ["Al", 0.8783, 0.7546, 0.525], ["Al", 0.0999, 0.7326, 0.8944], ["O", 0.3691, 0.6428, 0.7529], ["O", 0.7625, 0.3616, 0.4834], ["O", 0.4738, 0.266, 0.0395], ["O", 0.5981, 0.2706, 0.2334], ["Al", 0.3507, 0.5089, 0.386], ["O", 0.2125, 0.776, 0.3546], ["O", 0.1242, 0.5831, 0.6395], ["Al", 0.6639, 0.8546, 0.6733], ["Al", 0.4184, 0.7965, 0.7112], ["O", 0.0611, 0.1385, 0.0928], ["O", 0.4195, 0.0979, 0.5779], ["O", 0.7338, 0.9896, 0.7146], ["O", 0.5692, 0.7958, 0.7868], ["Al", 0.717, 0.9847, 0.0669], ["Al", 0.8694, 0.7564, 0.0632], ["O", 0.3411, 0.873, 0.1466], ["O", 0.8697, 0.6272, 0.4343], ["O", 0.238, 0.2647, 0.9139], ["O", 0.0958, 0.916, 0.1683], ["O", 0.381, 0.2253, 0.3593], ["Ti", 0.6845, 0.2337, 0.3802], ["O", 0.7057, 0.6268, 0.879], ["Al", 0.4813, 0.573, 0.1318], ["O", 0.4373, 0.4555, 0.2584], ["Al", 0.0204, 0.9812, 0.0314], ["O", 0.4939, 0.6542, 0.9746], ["O", 0.9434, 0.0129, 0.3287], ["Ti", 0.0155, 0.9658, 0.471], ["O", 0.4615, 0.1494, 0.8399], ["O", 0.4207, 0.6496, 0.4101], ["O", 0.1182, 0.8297, 0.7584], ["Ti", 0.5999, 0.6564, 0.3733], ["O", 0.4305, 0.9123, 0.3627], ["Al", 0.3767, 0.0649, 0.7316], ["O", 0.8811, 0.5984, 0.0928], ["O", 0.6855, 0.362, 0.8919], ["Al", 0.51, 0.9984, 0.4814], ["O", 0.527, 0.8748, 0.5868], ["Al", 0.646, 0.4341, 0.5794], ["O", 0.9683, 0.0302, 0.8561], ["O", 0.8695, 0.0159, 0.1104], ["O", 0.3475, 0.0718, 0.046], ["O", 0.3543, 0.3128, 0.7081], ["O", 0.3233, 0.5488, 0.0816], ["O", 0.8475, 0.9052, 0.4818], ["Al", 0.5971, 0.7773, 0.9415], ["Al", 0.3491, 0.787, 0.4366], ["Al", 0.3992, 0.4868, 0.703], ["Al", 0.9349, 0.4489, 0.0526], ["O", 0.3656, 0.9229, 0.8039], ["Al", 0.0578, 0.5123, 0.791], ["O", 0.2083, 0.4678, 0.3162], ["O", 0.0007, 0.048, 0.6119], ["Ti", 0.7814, 0.9107, 0.3159], ["O", 0.0739, 0.4302, 0.1319], ["O", 0.2138, 0.1007, 0.728], ["O", 0.3239, 0.4687, 0.5438], ["Ti", 0.8712, 0.0736, 0.7261], ["Al", 0.8397, 0.6092, 0.2589], ["O", 0.2568, 0.7638, 0.9505], ["O", 0.2988, 0.7994, 0.5877], ["Al", 0.2041, 0.2585, 0.7547], ["O", 0.1636, 0.5744, 0.8926], ["O", 0.6458, 0.9498, 0.2112]]}, "structure_after_r2scan": {"lattice_angstrom": [[10.956, -0.195, 0.075], [-0.195, 10.867, -0.21], [0.075, -0.21, 11.096]], "sites_fractional": [["O", 0.4063, 0.4562, 0.8777], ["O", 0.514, 0.9236, 0.987], ["O", 0.6636, 0.8098, 0.391], ["O", 0.1775, 0.03, 0.3806], ["O", 0.6902, 0.565, 0.274], ["O", 0.0298, 0.4267, 0.469], ["O", 0.1685, 0.9914, 0.9584], ["Al", 0.153, 0.4301, 0.5682], ["O", 0.5416, 0.3224, 0.5137], ["O", 0.1079, 0.3684, 0.7128], ["O", 0.9443, 0.4232, 0.8889], ["O", 0.5588, 0.4756, 0.716], ["O", 0.9642, 0.6461, 0.8123], ["O", 0.0401, 0.8126, 0.5418], ["Al", 0.3934, 0.2582, 0.5351], ["O", 0.2723, 0.2771, 0.162], ["Al", 0.3227, 0.6142, 0.928], ["Al", 0.8804, 0.4709, 0.4473], ["O", 0.9085, 0.4668, 0.287], ["Ti", 0.6661, 0.3128, 0.0675], ["O", 0.8122, 0.2039, 0.2902], ["Al", 0.4363, 0.2936, 0.2106], ["Ti", 0.2086, 0.1971, 0.36], ["Al", 0.4981, 0.8673, 0.2244], ["Al", 0.8164, 0.3678, 0.8035], ["O", 0.6591, 0.1281, 0.0194], ["Al", 0.3314, 0.9126, 0.9868], ["O", 0.824, 0.3363, 0.0835], ["O", 0.6287, 0.5801, 0.5147], ["Al", 0.2161, 0.1587, 0.0418], ["Al", 0.8157, 0.6297, 0.7615], ["Al", 0.5028, 0.0974, 0.982], ["O", 0.8411, 0.78, 0.2246], ["O", 0.9892, 0.8158, 0.9893], ["Ti", 0.2241, 0.8955, 0.2635], ["Ti", 0.5881, 0.5101, 0.8919], ["Al", 0.0529, 0.409, 0.3016], ["O", 0.7982, 0.4802, 0.6902], ["O", 0.6427, 0.0801, 0.4296], ["O", 0.518, 0.7098, 0.2138], ["Al", 0.1255, 0.9826, 0.8061], ["O", 0.7886, 0.7437, 0.657], ["Al", 0.9461, 0.1399, 0.2205], ["O", 0.8333, 0.2311, 0.7284], ["O", 0.0578, 0.2452, 0.3073], ["Al", 0.4003, 0.2949, 0.8957], ["O", 0.2154, 0.2627, 0.5115], ["O", 0.5921, 0.4753, 0.0629], ["O", 0.733, 0.8365, 0.0038], ["Al", 0.1478, 0.7405, 0.6325], ["Al", 0.2328, 0.4378, 0.1518], ["Al", 0.8856, 0.7569, 0.5305], ["Al", 0.1009, 0.7309, 0.9003], ["O", 0.3642, 0.6389, 0.7579], ["O", 0.7605, 0.368, 0.4783], ["O", 0.4762, 0.2699, 0.0383], ["O", 0.5975, 0.2742, 0.2316], ["Al", 0.3504, 0.504, 0.3883], ["O", 0.2171, 0.7677, 0.3578], ["O", 0.1189, 0.5808, 0.6421], ["Al", 0.6644, 0.8489, 0.671], ["Al", 0.4163, 0.7924, 0.7125], ["O", 0.0698, 0.128, 0.108], ["O", 0.4199, 0.0979, 0.5769], ["O", 0.7386, 0.9867, 0.7066], ["O", 0.5684, 0.7861, 0.7808], ["Al", 0.7192, 0.991, 0.0695], ["Al", 0.8582, 0.7531, 0.0595], ["O", 0.3538, 0.8839, 0.156], ["O", 0.8728, 0.6329, 0.4316], ["O", 0.2378, 0.2591, 0.9151], ["O", 0.0951, 0.8936, 0.179], ["O", 0.3797, 0.2261, 0.355], ["Ti", 0.6823, 0.2377, 0.3762], ["O", 0.7089, 0.631, 0.8811], ["Al", 0.4786, 0.5738, 0.131], ["O", 0.4361, 0.4573, 0.2562], ["Al", 0.029, 0.969, 0.0547], ["O", 0.4935, 0.6563, 0.9755], ["O", 0.935, 0.0155, 0.325], ["Ti", 0.0142, 0.9722, 0.4614], ["O", 0.4637, 0.1535, 0.8361], ["O", 0.4222, 0.6464, 0.4175], ["O", 0.124, 0.8245, 0.7689], ["Ti", 0.5999, 0.6509, 0.3764], ["O", 0.4317, 0.9096, 0.3754], ["Al", 0.3778, 0.0637, 0.7284], ["O", 0.8842, 0.5978, 0.093], ["O", 0.6796, 0.3635, 0.8918], ["Al", 0.5175, 0.998, 0.4902], ["O", 0.5276, 0.8753, 0.591], ["Al", 0.6467, 0.438, 0.5812], ["O", 0.9781, 0.0377, 0.8249], ["O", 0.8729, 0.0176, 0.1091], ["O", 0.3532, 0.0744, 0.0425], ["O", 0.3505, 0.3113, 0.7037], ["O", 0.322, 0.5474, 0.081], ["O", 0.8494, 0.8975, 0.4747], ["Al", 0.5922, 0.7837, 0.9355], ["Al", 0.3495, 0.7821, 0.4442], ["Al", 0.3975, 0.4836, 0.7047], ["Al", 0.9395, 0.449, 0.0499], ["O", 0.3629, 0.923, 0.8], ["Al", 0.0559, 0.5103, 0.7904], ["O", 0.2094, 0.4667, 0.3144], ["O", 0.991, 0.0806, 0.5766], ["Ti", 0.7759, 0.9121, 0.3174], ["O", 0.0751, 0.4261, 0.1301], ["O", 0.2153, 0.0951, 0.7278], ["O", 0.3213, 0.4669, 0.5443], ["Ti", 0.8763, 0.0791, 0.7083], ["Al", 0.8431, 0.611, 0.2576], ["O", 0.2589, 0.7655, 0.9602], ["O", 0.2981, 0.7923, 0.5926], ["Al", 0.2024, 0.255, 0.7572], ["O", 0.1601, 0.5731, 0.8962], ["O", 0.6419, 0.9523, 0.208]]}, "run_times": ["r²SCAN and HSE06 on the channel's crystal in our DFT code (8 atoms): 8 s on 16 vCPUs (Intel Xeon).", "melt and quench of the insulator on the channel with PET-MAD, 10 runs (284 atoms): 703 to 1,539 s each on 16 vCPUs (AMD EPYC, Intel Xeon).", "r²SCAN relaxation of the stack in our DFT code, 10 runs (380 atoms): 174 to 293 s each on 16 vCPUs (AMD EPYC, Intel Xeon).", "melt, quench and vibrations of the glass with PET-MAD, on its energy's gradient, 6 runs (117 atoms): 2,584 to 2,956 s each on 4 vCPUs (Intel Xeon).", "r²SCAN relaxation of the glass in our DFT code, 6 runs (117 atoms): 108 to 408 s each on 16 vCPUs (AMD EPYC, Intel Xeon).", "levels of the glass in our DFT code, once with HSE06 and twice with dielectric-dependent PBE0, 6 runs (117 atoms): 160 to 321 s each on 16 vCPUs (AMD EPYC, Intel Xeon)."]}